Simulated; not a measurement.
{"formula": "RuP3O9", "space_group": "P-1", "property": "dielectric response", "method": {"name": "r²SCAN finite displacements for the vibrations and the Born charges, by forces and Berry phases, and HSE06 perturbation theory for the electronic permittivity, at 0 K, in its magnetic order", "program": "dft", "known_error": "In our tests of this method on magnetic insulators in which HSE06 gave a value, most of them with a U, the electronic permittivity was typically 5% from the measured one (12 crystals, whose mean errors reached 10%), and the static one typically 7% (15, many measured at room temperature, whose mean errors reached 21%), but no tested crystal had a moment on a 4d or 5d metal."}, "notes": ["Perturbation theory here doesn't take r²SCAN with spin, so the electronic permittivity is HSE06's, on the same structure.", "The indices and the reflectance, at normal incidence, hold well below the gap and above the vibrations, and the polarisability is by Clausius and Mossotti's relation. A single permittivity is a mean over directions, and the single index and the reflectance follow from the mean electronic permittivity. The principal indices are listed lowest first, and the birefringence is their spread.", "Tensors have x along a and y in the plane of a and b, and a Born tensor is that of the atom at its site's listed position, with a row for each direction of the field. An element's sites are numbered in the structure's order.", "The listed frequencies are harmonic, at Γ and transverse, with each degenerate set given once. Stability away from Γ wasn't calculated.", "The remaining notes are on the crystal's structure and ground state.", "r²SCAN can choose the wrong magnetic order, or give one to a crystal that really has none."], "caution": "Some of these results are doubtful; see the notes after them.", "structure": {"cell": {"a": 5.049, "b": 7.046, "c": 10.404, "alpha": 98.75, "beta": 92.12, "gamma": 91.81}, "sites": [["Ru", "1a", 0, 0, 0], ["Ru", "1g", 0, 0.5, 0.5], ["P", "2i", 0.2417, 0.3059, 0.2316], ["P", "2i", 0.473, 0.0498, 0.8214], ["P", "2i", 0.4982, 0.3372, 0.642], ["O", "2i", 0.0915, 0.2943, 0.3519], ["O", "2i", 0.0887, 0.2635, 0.1038], ["O", "2i", 0.1837, 0.077, 0.8447], ["O", "2i", 0.2048, 0.363, 0.6274], ["O", "2i", 0.3343, 0.8767, 0.0693], ["O", "2i", 0.339, 0.6623, 0.4744], ["O", "2i", 0.383, 0.5112, 0.2371], ["O", "2i", 0.4608, 0.859, 0.3052], ["O", "2i", 0.4888, 0.1709, 0.2319]], "relaxed_in": "r²SCAN", "starting_structure": "a calculated one from the Materials Project"}, "values": {"static_permittivity": 4.81, "electronic_permittivity": 2.66, "ionic_permittivity": 2.15, "refractive_index": 1.63, "principal_refractive_indices": [1.563, 1.653, 1.673], "birefringence": 0.11, "reflectance_below_the_gap": 0.057, "electronic_polarisability_Å3_per_formula_unit": 15.5, "static_permittivity_tensor": [[4.91, -0.03, -0.07], [-0.03, 4.64, 0.14], [-0.07, 0.14, 4.87]], "electronic_permittivity_tensor": [[2.78, 0, -0.03], [0, 2.45, 0.05], [-0.03, 0.05, 2.74]], "born_charges_e": [{"site": "Ru1", "mean": 3.1, "tensor": [[3.26, 0.78, -0.54], [0.38, 2.44, 0.29], [0.18, 0.81, 3.6]]}, {"site": "Ru2", "mean": 3.21, "tensor": [[3.73, -0.83, 0.07], [-0.51, 2.27, 0.25], [-0.48, 0.12, 3.65]]}, {"site": "P1", "mean": 3.91, "tensor": [[3.69, 0.26, -0.06], [-0.25, 3.43, 1.56], [-0.19, 0.75, 4.6]]}, {"site": "P2", "mean": 4.01, "tensor": [[4.29, -0.55, 0.4], [0.35, 3.75, -1.1], [-0.77, 0.17, 4.0]]}, {"site": "P3", "mean": 4.07, "tensor": [[4.32, 0.38, -0.3], [-0.22, 4.21, -0.28], [0.71, -1.05, 3.68]]}, {"site": "O1", "mean": -1.66, "tensor": [[-1.3, 0.16, 0.8], [0.42, -0.98, -0.98], [0.97, -0.51, -2.7]]}, {"site": "O2", "mean": -1.63, "tensor": [[-1.08, -0.38, -0.52], [-0.4, -1.36, -1.12], [-0.65, -0.99, -2.43]]}, {"site": "O3", "mean": -1.66, "tensor": [[-2.5, -0.28, 0.8], [-0.41, -0.91, 0.43], [1.06, 0.21, -1.57]]}, {"site": "O4", "mean": -1.68, "tensor": [[-2.56, 0.64, -0.55], [0.67, -1.17, 0.37], [-0.96, 0.55, -1.29]]}, {"site": "O5", "mean": -1.48, "tensor": [[-2.07, 0.21, -0.95], [0.17, -0.83, 0.29], [-0.65, 0.03, -1.55]]}, {"site": "O6", "mean": -1.5, "tensor": [[-2.07, -0.55, 0.8], [-0.4, -1.0, 0.28], [0.56, 0.37, -1.43]]}, {"site": "O7", "mean": -1.76, "tensor": [[-1.36, -0.91, -0.36], [-0.74, -2.33, -0.84], [-0.42, -0.74, -1.59]]}, {"site": "O8", "mean": -2.03, "tensor": [[-1.13, 0.03, 0.04], [-0.06, -2.85, 1.64], [0.12, 1.51, -2.12]]}, {"site": "O9", "mean": -1.75, "tensor": [[-1.72, 1.01, 0.14], [0.92, -2.3, -0.52], [0.37, -0.77, -1.23]]}], "infrared_active_frequencies_cm-1": [104, 126, 140, 164, 175, 188, 194, 210, 239, 259, 273, 312, 327, 341, 353, 388, 399, 409, 449, 464, 494, 525, 540, 561, 574, 588, 623, 687, 753, 777, 918, 1015, 1030, 1076, 1091, 1121, 1154, 1171, 1187], "permittivity_that_each_adds": [0.02, 0.02, 0.01, 0.01, 0.0, 0.02, 0.01, 0.03, 0.02, 0.04, 0.06, 0.16, 0.16, 0.09, 0.02, 0.01, 0.03, 0.0, 0.02, 0.2, 0.01, 0.05, 0.05, 0.1, 0.18, 0.07, 0.0, 0.01, 0.01, 0.01, 0.21, 0.13, 0.15, 0.0, 0.01, 0.03, 0.11, 0.0, 0.1], "other_optical_frequencies_cm-1": [73, 112, 122, 137, 163, 178, 216, 247, 268, 289, 300, 331, 357, 375, 397, 424, 462, 494, 515, 527, 537, 547, 599, 609, 688, 754, 786, 918, 1015, 1074, 1078, 1094, 1150, 1193, 1208, 1258], "highest_polar_longitudinal_frequency_cm-1": 1285}, "ground_state": {"method": "r²SCAN", "program": "dft", "energy_above_hull_meV_per_atom": 0, "magnetic_order": "ferrimagnetic"}, "notes_on_the_results": {"notes": ["Of the 2.15 that the ions add to the mean permittivity, 0.21 comes from the vibration at 918 cm⁻¹ (kinetic energy 84% O and 16% P), 0.20 from that at 464 cm⁻¹ (60% O and 35% P) and 0.18 from that at 574 cm⁻¹ (64% O and 27% P). The lowest vibration that adds 0.1 or more is at 312 cm⁻¹ (54% O, 35% Ru and 10% P), and adds 0.16. The polar vibrations' mean frequency, weighted by what each adds and taken over inverse squares, is 459 cm⁻¹. That leaves out those under 210 cm⁻¹, which together add only 0.08.", "The lowest optical vibration's kinetic energy is 65% O and 35% P, and the highest one's 58% O and 42% P.", "Where the gap without exact exchange is narrow or closed, as it is here, HSE06's electronic permittivity can be far off.", "The structure's symmetry forbids piezoelectricity.", "For comparison, the crystal was relaxed again and calculated wholly in PBEsol, with a U of 3.5 eV on Ru. Its volume there is 1.4% larger. That gives a mean electronic permittivity of 2.88 and a static one of 5.01, with the lowest vibration at 68 cm⁻¹. That relaxation, and any run in PBEsol with phonons or Berry phases, count in this record's times, but not in its values.", "The remaining notes are on the crystal's structure and ground state.", "Its opposed Ru moments are equal, as in an antiferromagnet, and it counts as ferrimagnetic only because no symmetry relates their sites.", "Without a U, the gap in r²SCAN of a compound with moments on an open d shell can be several times too narrow.", "The ground state leaves out spin–orbit coupling, which is strong on Ru, and can change or remove the moments, and with them the order and any gap."]}, "run_times": {"this_property": ["r²SCAN finite-difference Γ-point phonons with their ground state (26 atoms, 72 k-points, spin-polarised): 53 min on 16 vCPUs (AMD EPYC).", "r²SCAN single point with Berry-phase polarisation, 79 runs (26 atoms, 192 k-points, spin-polarised): 3.6 to 7.0 min each on 16 vCPUs (AMD EPYC), summing to 7.1 h.", "HSE06 single point (26 atoms, 24 k-points, spin-polarised): 74 s on 16 vCPUs (AMD EPYC).", "HSE06 DFPT permittivity and Born charges with their ground state (26 atoms, 24 k-points, spin-polarised): 44 min on 32 vCPUs (AMD EPYC).", "PBEsol+U single point, 3 runs (26 atoms, spin-polarised): from 10 s (30 k-points) to 25 s (120 k-points) on 16 vCPUs (AMD EPYC), summing to 47 s.", "PBEsol+U search for the lowest filling of the orbitals (26 atoms, 8 k-points, spin-polarised, light settings): 78 s on 4 vCPUs (AMD EPYC).", "PBEsol+U relaxation (26 atoms, 30 k-points, spin-polarised, 7 steps): 24 s on 16 vCPUs (AMD EPYC).", "PBEsol+U single point with band energies, 2 runs (26 atoms, 120 k-points, spin-polarised): 33 s (bands at 45 k-points) and 40 s (bands at 107 k-points) on 16 vCPUs (AMD EPYC).", "PBEsol+U DFPT Γ-point phonons, permittivity and Born charges with their ground state (26 atoms, 48 k-points, 96-point k-mesh for the field's response in a reduced basis, spin-polarised): 57 min on 16 vCPUs (AMD EPYC).", "Together these used 168 vCPU-hours."]}}